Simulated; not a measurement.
{"formula": "YN", "space_group": "Fm-3m", "property": "point defect", "of": {"defect": "P on N's site"}, "method": {"name": "HSE06 supercell at one k-point, with the atoms held where r²SCAN left them after a search in PBEsol, and corrected for its size", "program": "VASP 6.6.1, with our DFT code for the band gap and the permittivities, and pydefect 0.10.1 for the correction", "known_error": "This sort of defect wasn't checked systematically, but donors' levels deeper than 0.1 eV were 0.3 eV from measured ones on average, and anion vacancies' 0.5 eV."}, "notes": ["VASP then ran HSE06 on one of the defect's structures and on the perfect cell, with the atoms held. Those are the states that were stable in r²SCAN or might become so, and the hybrid hasn't tested any other charge. The valence-band top is the perfect cell's highest level, moved by r²SCAN's step from its k-point to the true top, and the gap of 1.1 eV is HSE06's by our DFT code.", "An electron that might trap itself beside it wasn't sought. Only the nearest neighbours are listed, so longer bonds may be left out."], "structure": {"cell": {"a": 4.896}, "sites": [["Y", "4a", 0, 0, 0], ["N", "4b", 0.5, 0.5, 0.5]], "relaxed_in": "r²SCAN", "starting_structure": "a measured one from the Crystallography Open Database"}, "values": {"host_band_gap_eV": 1.1, "stable_charges": [0], "transition_levels": []}, "ground_state": {"method": "r²SCAN", "program": "our DFT code", "energy_above_hull_meV_per_atom": 0, "magnetic_order": "none"}, "notes_on_the_results": {"notes": ["Charges from +2 to −2 were calculated, in a supercell of 54 atoms whose images lie 10.4 Å apart. There, at one mean-value k-point, away from Γ, VASP relaxed 14 defect structures with PBEsol, and then, with r²SCAN, the best at each charge that the defect held. A relaxation stops, often at its first step in the second functional, once it is predicted to gain under 4 meV more in the first or 8 meV in the second, and that gain is counted. One that runs out of steps may have up to 50 meV left. The size correction (after Kumagai and Oba) uses a static permittivity of 79.", "The defect is neutral at every Fermi level, with no level found in the gap. No positive state was found to be stable in the gap. No negative state was found to be stable in the gap.", "Counting from the valence-band top, the study from r²SCAN's energies, in the same gap, has no level in the gap.", "At a charge of 0, it has 6 Y at 2.59 Å, where N had 6 Y at 2.45 Å.", "The remaining notes are on the crystal's structure and ground state.", "At its size, the gap in r²SCAN is typically 20 to 40% too narrow, by our tests, and can be under half the real one."]}, "run_times": {"this_property": ["Our DFT code, r²SCAN single point (2 atoms, 7×7×7 k-mesh): 4 s on 4 vCPUs (AMD EPYC).", "Our DFT code, HSE06 single point (2 atoms, 8×8×8 k-mesh): 4 s on 16 vCPUs (AMD EPYC).", "Our DFT code, r²SCAN single point with band energies (2 atoms, 9×9×9 k-mesh, bands at 4 k-points): 7 s on 4 vCPUs (Intel Xeon).", "Our DFT code, r²SCAN DFPT Γ-point phonons, permittivity and Born charges with their ground state (2 atoms, 9×9×9 k-mesh, 15×15×15 k-mesh for the density and further k-points of its own for the field's response): 22 s on 4 vCPUs (Intel Xeon).", "pydefect, finite-size charge corrections, 13 runs: 2 to 3 s each on 4 vCPUs, summing to 27 s.", "Its runs, timed or not, include those on the perfect crystal, and the semilocal search for the defect's structures."]}}